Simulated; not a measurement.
{"formula": "RbHfF5", "space_group": "Cmce", "property": "point defect", "of": {"defect": "Sr on Rb's site"}, "method": {"name": "HSE06 supercell at one k-point, with the atoms held where r²SCAN left them after a search in PBEsol, and corrected for its size", "program": "VASP 6.6.1, with our DFT code for the band gap and the permittivities, and pydefect 0.10.1 for the correction"}, "notes": ["Charges from +1 to −1 were calculated, in a supercell of 84 atoms whose images lie 11.1 Å apart. There, at one mean-value k-point, away from Γ, VASP relaxed eleven defect structures with PBEsol, and then, with r²SCAN, the best at each charge that the defect held. A relaxation stops, often at its first step in the second functional, once it is predicted to gain under 4 meV more in the first or 8 meV in the second, and that gain is counted. One that runs out of steps may have up to 50 meV left. The size correction (after Kumagai and Oba) uses a static permittivity of 6.3 to 9.2 by axis.", "Only the nearest neighbours are listed, so longer bonds may be left out.", "The remaining notes are on the crystal's structure and ground state.", "The gap of a halide in r²SCAN is typically 25 to 35% too narrow, by our tests."], "caution": "Some of these results are doubtful; see the notes after them.", "structure": {"cell": {"a": 13.326, "b": 7.921, "c": 7.917}, "sites": [["Rb", "8d", 0.2033, 0, 0], ["Hf", "8f", 0, 0.1621, 0.3385], ["F", "8d", 0.4121, 0, 0], ["F", "8f", 0, 0.063, 0.7907], ["F", "8f", 0, 0.2096, 0.0643], ["F", "16g", 0.1443, 0.2142, 0.2895]], "relaxed_in": "r²SCAN", "starting_structure": "a measured one from the Crystallography Open Database"}, "values": {"host_band_gap_eV": 9.11, "stable_charges": [1, 0], "further_charges_may_be_stable": true, "transition_levels": [{"charges": "+1/0", "above_valence_band_eV": 8.38, "below_conduction_band_eV": 0.73}]}, "ground_state": {"method": "r²SCAN", "program": "our DFT code", "energy_above_hull_meV_per_atom": 0, "magnetic_order": "none"}, "notes_on_the_results": {"notes": ["VASP then ran HSE06 on two of the defect's structures and on the perfect cell, with the atoms held. Those are the states that were stable in r²SCAN or might become so, and the hybrid hasn't tested any other charge. The valence-band top is the perfect cell's highest level, moved by r²SCAN's step from its k-point to the true top, and the gap of 9.1 eV is HSE06's by our DFT code. These values leave out spin–orbit coupling, which narrows the ground state's gap by 0.03 eV.", "As the Fermi level rises through the gap, the defect's charge goes from +1 to 0. (+1/0) lies 8.38 eV above the valence-band top and 0.73 eV below the conduction-band bottom. No negative state was found to be stable in the gap (but no starting structure put a second electron into the first one's distortion).", "Counting from the valence-band top, the study from r²SCAN's energies, in the same gap, has (+1/0) at 7.31 eV. That study's energy at a charge of 0 isn't plain r²SCAN's, whose self-interaction tends to spread a carrier. The trapped electron's energy is taken from its orbital, as calculated in the same structure without that carrier.", "At a charge of +1, it has 7 F at 2.49 to 2.98 Å, where Rb had 11 F at 2.78 to 3.22 Å (of which 4 F are now 3.42 to 3.47 Å away). At a charge of 0, with one unpaired electron and 86% of the atoms' spin on one Hf, it has 10 F at 2.41 to 3.38 Å, where Rb had 11 F at 2.78 to 3.22 Å (of which 1 F is now 3.48 Å away).", "With self-interaction taken out, the study in r²SCAN traps an electron 1.80 eV from the conduction-band bottom, at a charge of 0. Methods can differ by half an eV or more on such a carrier, even on one structure.", "At a charge of −1 the extra electrons spread widely from each of the search's usual starting structures that settled in PBEsol, whose conduction band lies too low. So four distorted starting structures were relaxed again at a k-point where that band lies 0.09 eV higher. None gave a settled structure with those electrons localised in the gap. A DX centre isn't ruled out.", "HSE06 often makes so wide a gap too narrow, by a few tenths of an eV or, in the widest, by over 2 eV, so levels may lie further from one edge or both than is given, and one just inside the true gap may be missed.", "The remaining notes are on the crystal's structure and ground state.", "The crystal's relaxation began in space group P2_1/c with 28 atoms in the primitive cell, and ended within 0.03 Å of the higher symmetry of space group Cmce."], "on_the_method": {"known_error": "Twenty donors' levels were 0.13 eV from measured ones on average, but the eight deeper than 0.1 eV were 0.3 off and the worst 1.2."}}, "run_times": {"this_property": ["Our DFT code, r²SCAN single point (28 atoms, 3×3×3 k-mesh): 22 s on 4 vCPUs (Intel Xeon).", "Our DFT code, r²SCAN single point (28 atoms, 90 k-points): 8 s on 16 vCPUs (AMD EPYC).", "Our DFT code, HSE06 single point with band energies (28 atoms, 20 k-points, bands at 3 k-points): 3.7 min on 16 vCPUs (AMD EPYC).", "Our DFT code, r²SCAN single point with band energies (28 atoms, 48 k-points, bands at 4 k-points): 14 s on 16 vCPUs (Intel Xeon).", "Our DFT code, r²SCAN DFPT Γ-point phonons, permittivity and Born charges with their ground state (28 atoms, 3×3×3 k-mesh, further k-points of its own for the field's response): 77 s on 16 vCPUs (AMD EPYC).", "pydefect, finite-size charge corrections, 19 runs: 2 to 4 s each on 4 vCPUs, summing to 44 s.", "Its runs, timed or not, include those on the perfect crystal, and the semilocal search for the defect's structures."]}}